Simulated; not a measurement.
{"formula": "K2Ag3Br8", "space_group": "C2/m", "property": "relaxed structure and formation energy", "method": {"name": "r²SCAN+rVV10", "program": "dft"}, "notes": ["The hull is built from a list of measured and predicted phases of these elements, in the same method. Most of those were relaxed by a learned potential and then loosely by DFT, which in a few left the potential's cell as it was.", "In our tests the cohesive energies of 22 transition metals missed by 0.4 eV per atom on average, and a compound carries its elements' errors in proportion.", "The states at the Fermi level are averaged over about 0.1 eV.", "A label such as Ag1 counts that element's sites, in the structure's order.", "The formation energy is relative to bcc K, fcc Ag and solid Br₂.", "Our list of phases has no other structure of this formula, so none was compared.", "Without a U, r²SCAN+rVV10 can turn an insulating oxide or halide with moments into a metal.", "r²SCAN+rVV10 can give a metal moments that are too large, or that the real one lacks, and can choose the wrong order."], "caution": "Some of these results are doubtful; see the notes after them.", "structure": {"cell": {"a": 14.242, "b": 7.48, "c": 8.068, "beta": 104.97}, "sites": [["K", "4i", 0.2747, 0, 0.8159], ["Ag", "2a", 0, 0, 0], ["Ag", "4h", 0, 0.2454, 0.5], ["Br", "4i", 0.1209, 0, 0.4393], ["Br", "4i", 0.371, 0, 0.4945], ["Br", "8j", 0.0949, 0.2407, 0.8926]], "relaxed_in": "r²SCAN+rVV10", "before_relaxation": {"source": "a calculated one from the Alexandria database", "space_group": "C2/m", "cell": {"a": 13.833, "b": 7.7, "c": 8.923, "beta": 104.68}, "sites": [["K", "4i", 0.2893, 0, 0.8324], ["Ag", "2a", 0, 0, 0], ["Ag", "4h", 0, 0.2482, 0.5], ["Br", "4i", 0.1277, 0, 0.4741], ["Br", "4i", 0.3691, 0, 0.4994], ["Br", "8j", 0.0909, 0.2374, 0.8848]]}}, "values": {"formation_energy_eV_per_atom": -0.784, "energy_above_hull_meV_per_atom": 67, "cohesive_energy_eV_per_atom": 2.57, "band_gap_eV": 0.0, "states_at_fermi_level_per_eV_per_atom": 0.48, "unenhanced_sommerfeld_coefficient_mJ_per_K2_per_mol_of_atoms": 1.13, "density_g_per_cm3": 4.16, "volume_Å3_per_atom": 31.93, "magnetic_order": "antiferromagnetic", "kind_of_order_is_decided_in_this_method": false, "net_moment_μB_per_formula_unit": 0.0, "dimensions_of_bonding": 3, "is_polar": false, "nearest_neighbours_Å": {"Ag–Br": 2.53, "K–Br": 3.23}, "neighbours": {"K": "6 Br at 3.23 to 3.32 Å [distorted KBr₆ trigonal prism]", "Ag1": "6 Br (4 at 2.53 and 2 at 3.52 Å) [AgBr₄ square]", "Ag2": "6 Br (2 at 2.64, 2 at 2.65 and 2 at 3.11 Å) [AgBr₆ octahedron, uneven bonds, angles 83 to 98°]", "Br1": "3 Ag (2 at 2.65 and 1 at 3.52 Å, the nearest two 88° apart) and 1 K at 3.25 Å", "Br2": "2 Ag at 2.64 Å (92° apart) and 1 K at 3.23 Å", "Br3": "2 Ag at 2.53 and 3.11 Å and 2 K at 3.24 and 3.32 Å"}, "shortest_distances_of_other_pairs_Å": {"Ag–Ag": 3.67}, "lowest_mixture_of_other_formulas": [{"formula": "KAgBr3", "space_group": "Pnma", "share_of_atoms": 0.577, "formation_energy_eV_per_atom": -1.013, "structure_is_from": "Alexandria"}, {"formula": "Ag3Br4", "space_group": "C2/m", "share_of_atoms": 0.269, "formation_energy_eV_per_atom": -0.397, "structure_is_by_analogy": true}, {"formula": "KBr3", "space_group": "Pnma", "share_of_atoms": 0.154, "formation_energy_eV_per_atom": -1.036, "structure_is_by_analogy": true}], "energy_above_that_mixture_meV_per_atom": 67}, "notes_on_the_results": {"notes": ["DFT reaches this structure both by itself and after a learned potential has taken the relaxation's first steps. No distortion of lower symmetry was looked for, except any that an order of spins or orbitals brings, so the crystal may be unstable against one.", "Through its 6 Br, each Ag shares edges with 4 Ag. That count leaves out K.", "The magnetic order is undecided, since the lowest states are too close to rank with confidence."], "on_the_method": {"known_error": "On compounds with a large volume per atom in our tests, it missed measured formation enthalpies by 0.06 eV per atom and volumes by 1.7% on average. Its competing phases and elements may have used any of our builds. Put on one zero, their energies agreed within 0.13 meV per atom in nine of ten, but about one magnetic run in fifty ended in another state."}}, "run_times": {"relaxation_and_ground_state": ["The learned potential PET-MAD, first guess at the structure, which DFT may not use (13 atoms): 10 s on 4 vCPUs (AMD EPYC).", "r²SCAN+rVV10 single point, 2 runs (13 atoms, 3×3×3 k-mesh, spin-polarised): 41 to 43 s each on 4 vCPUs (Intel Xeon).", "r²SCAN+rVV10 single point, 27 runs: from 7 s (13 atoms, 72 k-points, light settings) to 2.1 min (26 atoms, 120 k-points, spin-polarised) on 16 vCPUs, summing to 12 min.", "r²SCAN+rVV10 relaxation, 3 runs (13 atoms, spin-polarised): from 11 s (48 k-points, 2 steps) to 71 s (96 k-points, 6 steps) on 16 vCPUs (Intel Xeon), summing to 1.9 min.", "r²SCAN+rVV10 single point with band energies (26 atoms, 120 k-points, bands at 102 k-points, spin-polarised): 5.1 min on 16 vCPUs (Intel Xeon).", "Together these used 5.1 vCPU-hours."]}}